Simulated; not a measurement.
{"formula": "Hf3N", "space_group": "P6_322", "property": "electron–phonon coupling and superconductivity", "method": {"name": "Harmonic phonons and their coupling to the electrons by linear response in r²SCAN, without spin–orbit coupling, and then the isotropic Eliashberg equations, with an assumed μ* of 0.13, the conventional value (arXiv:cond-mat/9604124), which we take at the phonons' root mean square energy", "program": "dft", "known_error": "In our tests on 39 superconductors it gave 0.3 to 5.5 times the measured transition temperature, and typically 1.3 times, on 20 its λ was typically 1.5 times the value inferred from experiment, and a few metals that hardly superconduct, or don't, got transitions of up to 12 K."}, "notes": ["The mesh of phonons stands for a supercell 11 Å wide. The electrons' smearing of 0.4 eV, with which the phonons were calculated, can hide a weak charge-density wave. For the sums over the Fermi surface, the phonons and their coupling were interpolated onto a much denser mesh.", "A transition temperature of zero means that none was found down to 0.1 K."], "caution": "Some of these results are doubtful; see the notes after them.", "values": {"electron_phonon_coupling_lambda": 0.23, "lambda_by_the_element_that_moves": {"Hf": 0.2, "N": 0.02}, "three_lowest_branches_share_of_lambda_percent": 38, "most_strongly_coupled_share_of_the_zone_that_gives_half_of_lambda_percent": 13, "superconducting_temperature_K": 0.0, "superconducting_temperature_at_other_mu_star_K": {"0.10": 0, "0.16": 0}, "superconducting_temperature_anisotropic_K": 0.0, "sommerfeld_coefficient_with_phonon_enhancement_mJ_per_K2_per_mol_of_formula_units": 2.5, "states_of_both_spins_at_fermi_level_per_eV_per_atom": 0.22, "plasma_energy_eV": 2.1, "root_mean_square_fermi_speed_1e6_m_per_s": 0.36, "coupling_weighted_logarithmic_mean_phonon_energy_meV": 14, "coupling_weighted_root_mean_square_phonon_energy_meV": 23, "lambda_times_mean_square_phonon_energy_meV2": 120, "phonon_energy_below_which_half_of_lambda_lies_meV": 12, "highest_phonon_energy_meV": 67}, "structure": {"cell": {"a": 5.562, "c": 5.187}, "sites": [["Hf", "6g", 0.3464, 0, 0], ["N", "2c", "1/3", "2/3", 0.25]], "relaxed_in": "r²SCAN", "starting_structure": "a calculated one from the Alexandria database"}, "ground_state": {"method": "r²SCAN", "program": "dft", "energy_above_hull_meV_per_atom": 0, "magnetic_order": "none"}, "notes_on_the_results": {"notes": ["The density of states is averaged over much less than 0.1 eV, and a mean over that range differs from it.", "With an eighth of the points on the mesh for the Fermi surface, λ comes out 2% lower. The full mesh's density of states is within 3% of the converged one. The phonons' own mesh wasn't refined. At q = (0, 0, 0.5) and q = (0.5, 0, 0.5) in the reciprocal axes of the cell that is given, where a distortion would double the primitive cell, the phonons are merely interpolated, so an instability there could be missed."]}, "run_times": {"this_property": ["r²SCAN single point, 2 runs (8 atoms): 8 s (80 k-points) and 25 s (810 k-points) on 4 vCPUs (AMD EPYC).", "r²SCAN relaxation (8 atoms, 7×7×7 k-mesh, 3 steps): 17 s on 4 vCPUs (AMD EPYC).", "r²SCAN DFPT electron–phonon coupling with its ground state, Boltzmann resistivity and Eliashberg equations (8 atoms, 324 k-points, 12-point q-mesh, 6,144-point fine k- and q-mesh): 10 min on 60 vCPUs (Intel Xeon).", "Together these used 10 vCPU-hours."]}}